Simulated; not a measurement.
{"formula": "FeRh7", "space_group": "Fm-3m", "property": "optical response and colour of a metal", "method": {"name": "r²SCAN", "program": "dft", "known_error": "In our tests on 21 metals, its reflectance near 633 nm missed the measured one by 4 percentage points in the median, but by 19 to 28 in copper, TiN and AuAl₂, and in an earlier test by 38 in VN."}, "notes": ["The spectrum is that of independent particles, without local fields or spin–orbit coupling. The free electrons' damping isn't calculated, but taken as 0.1 eV. The transitions between bands are smeared by 0.1 eV, and their lifetimes, which would smooth peaks and dips, are left out.", "A reflectance is a flat surface's at normal incidence, and the colour is that of its mirror reflection in daylight. They and ε are means over polarisations. The film is free-standing and has that mean ε, and the sunlight is AM1.5G. The sphere is far smaller than the wavelength, and a value for a range is a mean over photon energy.", "These are the figures of the magnetic order that is given, and can change much with that order. The plasma energy and colour can be far off if the moments are false. Its magnetic order, with its orbitals, has less symmetry than the structure, and so adds to any difference between polarisations. Domains, or warmth, would average that part out.", "The lowest plasmon is taken as the first energy at which ε₁ rises through zero with an ε₂ under 2, or under 5 if that zero is sharp. The strongest peak of energy loss can lie far higher. Over 8 eV ε₁ often grazes zero, so the plasmon can be many eV wide, and another zero could have counted. Its energy hasn't been tested against measurement.", "The remaining notes are on the crystal's structure and ground state.", "r²SCAN can give a metal moments that are too large, or that the real one lacks, and can choose the wrong order."], "structure": {"cell": {"a": 7.579}, "sites": [["Fe", "4a", 0, 0, 0], ["Rh", "4b", 0.5, 0.5, 0.5], ["Rh", "24d", 0, 0.25, 0.25]], "relaxed_in": "r²SCAN", "starting_structure": "a calculated one from the Alexandria database"}, "values": {"unscreened_plasma_energy_of_free_electrons_eV": 6.36, "least_unscreened_plasma_energy_over_polarisations_eV": 6.06, "lowest_plasmon_eV": 9.07, "interband_onset_eV": null, "reflectance_percent": {"450 nm": 76, "550 nm": 80, "633 nm": 80, "650 nm": 80}, "permittivity_at_633_nm": {"ε1": -33, "ε2": 33}, "interband_ε2": {"0.5 eV": 187, "0.75 eV": 100, "1 eV": 81, "1.25 eV": 64, "1.5 eV": 47, "2 eV": 31, "3 eV": 15, "5 eV": 4.4}, "plasmonic_quality_−ε1/ε2_at_633_nm": 1.0, "colour_CIELAB": {"L*": 92, "a*": -1, "b*": 2, "C*": 3}, "sunlight_absorbed_by_an_opaque_piece_percent": 19, "daylight_through_a_10_nm_film_percent": 11, "absorption_of_a_small_sphere_in_water_um2_per_um3": {"400 to 700 nm": 7.3, "700 to 1350 nm": 1.6}, "mean_interband_ε2_from_800_to_2500_nm": 86}, "ground_state": {"method": "r²SCAN", "program": "dft", "energy_above_hull_meV_per_atom": 0, "magnetic_order": "antiferromagnetic"}, "notes_on_the_results": {"notes": ["The free electrons' plasma energy is 6.36 eV (6.5 along a, 6.5 along b and 6.1 along c). With the transitions between bands, the lowest plasmon lies at 9.07 eV, where the mean ε₁ rises through zero and ε₂, with the free electrons' part, is 1.5.", "The mean ε₂ of the transitions between bands is already over 1 at 0.3 eV, the lowest energy that is looked at, so no onset is given. A clear window, in which it stays under 1 just above the plasmon, is looked for only where the plasmon lies under 5 eV.", "The absorption of a small sphere of it in water has no strong, clear peak between 0.5 and 5 eV, but rises to 91 μm² per μm³ by 5 eV. The sphere's plasmon needs ε₁ near −3.5 and a small ε₂."]}, "run_times": {"this_property": ["r²SCAN single point with independent-particle optics (16 atoms, 392 k-points, 148 empty bands, spin-polarised): 1.8 h on 16 vCPUs (AMD EPYC)."]}}